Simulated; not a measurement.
{"step": "H in a bond of the channel → H on the interface's O, in a cell of charge +1", "site": "one of the stack's own O atoms", "place": "1.2 Å into the amorphous Al₂O₃ from interface 1, the upper cation-terminated (001) face of In₀.₅Ga₀.₅As under Al₂O₃", "stack": "Al₂O₃ on cation-terminated In₀.₅Ga₀.₅As(001)", "series": ["a proton that crosses the interface in a stack of Al₂O₃ on cation-terminated In₀.₅Ga₀.₅As(001)"], "model": "The clean cell has 262 atoms and is 11.8 × 11.7 Å in the plane. It repeats 19 Å of In₀.₅Ga₀.₅As and 13 Å of amorphous Al₂O₃, with no vacuum. The cell is a periodic stack of 19 Å of In₀.₅Ga₀.₅As(001), at its own r²SCAN lattice in the plane, and 13 Å of amorphous Al₂O₃, of about 3.2 g/cm³. The alloy is ordered, with In and Ga in alternate planes that are normal to the interface. The channel's two faces have 19 In–O, 14 Ga–O and 2 Ga–H bonds. The film has just enough oxygen to close every shell. The learned potentials NEP89 and PET-MAD melted the film and cooled it over about 140 ps, with restraints that kept the faces' chosen bonds, the layers and a small dipole, and kept it from crystallising. It was chosen from several such quenches for a clean gap and a weak field in the channel, in r²SCAN. r²SCAN made and undid 12 defects in it, to let it settle, and relaxed its atoms and its period. A real interface has many local structures, and this is only one model. The disorder of so small a cell leaves a built-in field of about 0.5 V/nm in the film, in HSE06, which shifts its levels with depth.", "method": "Plane-wave PAW DFT in our DFT code, with waves that fade out about a cutoff of 510 eV and end at 561, the one k-point (¼, ¼, ¼) and 0.01 eV of Gaussian smearing. A model of springs sketched routes for this step, with its possible partners and the sides from which they meet. PET-MAD and another learned potential followed those, and proposed 2 routes. The meta-GGA r²SCAN took a single point at each one's top, and relaxed the ends of each, with all atoms free in a fixed lattice. It ran a climbing-image nudged elastic band of five inner images on 1 of them. The screened hybrid HSE06 then relaxed that route's ends and band again. The values in the double range-separated hybrid HISS are single points on HSE06's structures. A charge's periodic images are removed by this study's own solution of Komsa and Pasquarello's model for layered dielectrics. A band edge is the bulk's in the same functional, lined up by the potential in its layer. Every functional's start, top and end were solved with a search for lower electronic states. This is one step at one site of one model, and another mechanism can be lower. The energies have no vibrations, tunnelling or temperature.", "known_errors": "Against 10 measured activation energies of H₂'s reaction with dangling bonds and of the H's loss, with zero-point terms, HSE06 was 0.35 eV off on average (16% of their size). That missed our marks, but beat predicting no change between like cases. The others' mean misses were: HISS 0.36 eV (17%), r²SCAN 0.39 eV (18%). At the Si and Ge of a channel, its barriers counted from H₂ in the gas were on average 0.33 eV too low (21%), and its energies to free an H atom 0.48 eV too high (18%). Some of the measured barriers count from H₂ dissolved in the oxide, which could move that first error by 0.1 eV (6%) either way. Those are all in Si, SiGe, SiC or SiO₂, and no other material's, passivant's or step's energy was checked. In 162 cases drawn at random, a wider search from another seed found a top over 0.1 eV lower in r²SCAN for 11, by up to 1.05 eV (65% of its barrier). In 124 cases, VASP's r²SCAN barrier on the same structures differed by 0.01 eV on average (0.9%).", "notes": ["In HSE06 and r²SCAN H263 starts on As95 alone, and not midway in a bond."], "conventions": "The reaction energy is the end's less the start's. Each is this route's own local minimum, with the reactants or the products side by side, and their lowest form can lie well under it. Atoms keep their numbers in the clean stack, but for added ones and the site's own H, which follow those, and z runs across the layers. Each near atom is given in one periodic image, so a bond may cross the cell's edge. An IAO charge is an atom's charge in our DFT code's intrinsic atomic orbitals. This thin cell's gap is wider than the bulk's, so it can hold a carrier on atoms that it would leave in a thick layer.", "bonds_in_HSE06": {"broken": ["As95–H263", "In101–O110", "In101–O167"], "formed": ["As95–In101", "Al177–O209", "O235–H263"]}, "barrier_eV": {"HSE06": 1.22, "HISS": 1.46, "r²SCAN": 1.17}, "reverse_barrier_eV": {"HSE06": 1.71, "HISS": 1.87, "r²SCAN": 1.55}, "reaction_energy_eV": {"HSE06": -0.49, "HISS": -0.41, "r²SCAN": -0.38}, "agreement_of_the_functionals": {"spread_of_the_barrier": "0.29 eV, or 24% of HSE06's barrier", "all_give_the_reaction_energy_one_sign": true}, "paths": {"HSE06": {"distance_along_it_angstrom": [0.0, 0.6, 1.34, 2.11, 2.97, 3.93, 4.77], "uncorrected_energy_eV": [0.0, 0.05, 0.4, 1.21, 0.01, -0.33, -0.5], "lengths_angstrom": {"As95–In101": [4.08, 3.99, 3.69, 3.4, 3.25, 2.83, 2.75], "As95–H263": [1.51, 1.51, 1.54, 1.85, 2.69, 3.13, 3.67], "In101–O110": [2.34, 2.34, 2.36, 2.4, 2.49, 3.02, 3.24], "In101–O167": [2.38, 2.41, 2.48, 2.55, 2.7, 3.09, 3.2], "In101–H263": [2.6, 2.58, 2.6, 2.62, 2.76, 2.93, 3.34], "Al177–O209": [2.96, 2.95, 2.9, 2.84, 2.66, 2.26, 1.95], "O235–H263": [3.31, 3.03, 2.39, 1.48, 0.98, 0.97, 0.97]}}, "r²SCAN": {"distance_along_it_angstrom": [0.0, 0.94, 2.03, 2.65, 3.33, 4.07, 4.74], "uncorrected_energy_eV": [0.0, 0.18, 1.16, 0.24, -0.06, -0.29, -0.39], "lengths_angstrom": {"As95–In101": [4.04, 3.8, 3.39, 3.33, 3.01, 2.81, 2.75], "As95–H263": [1.51, 1.53, 1.86, 2.51, 2.89, 3.21, 3.66], "In101–O110": [2.36, 2.38, 2.4, 2.43, 2.72, 3.06, 3.24], "In101–O167": [2.38, 2.44, 2.52, 2.6, 2.88, 3.11, 3.19], "In101–H263": [2.56, 2.51, 2.6, 2.7, 2.8, 2.98, 3.32], "Al177–O209": [2.96, 2.93, 2.84, 2.72, 2.56, 2.11, 1.96], "O235–H263": [3.28, 2.69, 1.48, 1.0, 0.98, 0.97, 0.97]}}}, "hydrogen's_vibrations_in_r²SCAN": {"moving_atoms_with_all_others_held": ["H263"], "harmonic_modes_per_cm": {"start": [508, 554, 2140], "top": ["1199i", 895, 1121], "end": [417, 1001, 3575]}, "zero_point_energy_to_add_eV": {"barrier": {"H": -0.074, "D": -0.052}, "reverse_barrier": {"H": -0.185, "D": -0.131}, "reaction_energy": {"H": 0.111, "D": 0.079}}}, "rates": {"about": "Estimates as (kT/h) exp(−barrier/kT), with any zero-point term above, and with no entropy or tunnelling. They are for atoms that already lie as at that end, so the supply of a reactant isn't in them. A barrier under 0.15 eV has none, nor has a path with no top between its ends, or an end that is held or that lies over a dip. The isotope ratio is from the harmonic partition functions of the modes above. An error of 0.1 eV is a factor of 18 at 125 °C, and of 6 at 400 °C.", "forward at 125 °C": {"log10_per_second": {"HSE06": -1.6, "HISS": -4.6, "r²SCAN": -1.0}, "spread_in_decades": 3.6, "rate_over_that_with_D_for_every_moving_H": 2.2}, "forward at 400 °C": {"log10_per_second": {"HSE06": 4.6, "HISS": 2.8, "r²SCAN": 4.9}, "spread_in_decades": 2.1, "rate_over_that_with_D_for_every_moving_H": 1.8}, "reverse at 125 °C": {"log10_per_second": {"HSE06": -6.4, "HISS": -8.4, "r²SCAN": -4.4}, "spread_in_decades": 4.0, "rate_over_that_with_D_for_every_moving_H": 5.4}, "reverse at 400 °C": {"log10_per_second": {"HSE06": 1.7, "HISS": 0.5, "r²SCAN": 2.9}, "spread_in_decades": 2.4, "rate_over_that_with_D_for_every_moving_H": 2.8}}, "electrons_in_HSE06": {"gap of In₀.₅Ga₀.₅As, eV": 0.52, "start": {"iao_charges": {"H263": -0.01, "As95": -0.01, "In101": 1.05, "O235": -0.94}, "localised orbitals over the valence edge of In₀.₅Ga₀.₅As": [{"eV": -3.22, "spin": "both", "filling": 1.0, "largest_shares": {"O235": 0.25}}]}, "top": {"iao_charges": {"H263": 0.18, "As95": -0.18, "In101": 1.02, "O235": -0.86}}, "end": {"iao_charges": {"H263": 0.38, "As95": -0.18, "In101": 0.87, "O235": -0.78}}}, "ends_in_HSE06": {"start": [{"atom": "H263", "bonds_angstrom": {"As95": 1.508}}, {"atom": "As95", "bonds_angstrom": {"H263": 1.508, "Ga104": 2.43, "Ga86": 2.442, "In87": 2.617}, "bond_angles_degrees": [96.8, 103.3, 107.2, 108.0, 116.7, 121.7]}, {"atom": "In101", "bonds_angstrom": {"O108": 2.11, "O113": 2.115, "O110": 2.344, "O167": 2.384, "As90": 2.628}}, {"atom": "O235", "bonds_angstrom": {"Al177": 1.725, "Al180": 1.746}, "bond_angles_degrees": [169.9]}], "end": [{"atom": "H263", "bonds_angstrom": {"O235": 0.966}}, {"atom": "As95", "bonds_angstrom": {"Ga104": 2.408, "Ga86": 2.468, "In87": 2.61, "In101": 2.745}, "bond_angles_degrees": [98.5, 104.4, 111.0, 111.4, 111.7, 118.2]}, {"atom": "In101", "bonds_angstrom": {"O108": 2.142, "O113": 2.182, "As90": 2.64, "As95": 2.745}, "bond_angles_degrees": [92.4, 93.1, 96.8, 110.0, 128.6, 140.2]}, {"atom": "O235", "bonds_angstrom": {"H263": 0.966, "Al180": 1.91, "Al177": 2.159}, "bond_angles_degrees": [91.2, 105.2, 162.5]}]}, "near_atoms_in_HSE06_angstrom": {"start": {"H263": [0.63, 0.77, -1.03], "O235": [-0.69, -0.49, 1.73], "As95": [1.38, -0.02, -2.07], "Al177": [0.84, -1.28, 1.67], "In101": [-0.48, 2.59, 0.44], "O116": [2.41, -0.43, 1.01], "O106": [1.03, -2.41, 0.27], "Al180": [-2.28, 0.17, 2.05], "Ga104": [2.49, -1.54, -0.53], "O113": [-2.1, 1.89, 1.61], "O108": [1.59, 2.8, 0.8], "In87": [-0.36, -1.56, -3.28], "O112": [-3.54, -0.55, 0.98], "As90": [-1.79, 2.73, -1.83], "Ga100": [-3.41, -1.53, -0.67], "As92": [-1.82, -3.03, -1.7], "O173": [0.93, -2.43, 3.07], "Al241": [1.73, 2.62, 2.65], "O149": [1.05, 1.34, 3.8], "In103": [0.1, -4.15, -0.29], "Ga86": [2.81, 1.52, -3.31], "O167": [-0.06, 3.34, 2.67], "Al210": [-2.05, 3.36, 2.69], "O211": [-3.14, 0.01, 3.69], "O209": [3.29, -1.05, 3.3], "O110": [-1.89, 4.43, 0.79], "Ga98": [-3.28, 4.13, -0.51]}, "top, those over 0.1 Å from the start": {"H263": [0.0, 0.0, 0.0], "O235": [-0.51, -0.38, 1.34], "As95": [0.93, 0.09, -1.59], "Al177": [1.0, -1.32, 1.64], "In101": [-0.43, 2.57, 0.31], "O116": [2.51, -0.45, 0.98], "O106": [1.17, -2.52, 0.33], "Al180": [-2.2, 0.17, 1.95], "Ga104": [2.46, -1.52, -0.63], "O113": [-2.0, 1.88, 1.57], "In87": [-0.37, -1.49, -3.2], "O112": [-3.44, -0.6, 0.94], "Ga86": [2.54, 1.46, -3.04], "O211": [-3.04, -0.01, 3.63]}, "end, those over 0.1 Å from the start": {"H263": [-0.75, -1.29, 0.99], "O235": [-0.56, -0.66, 1.7], "As95": [1.07, 0.22, -1.82], "Al177": [1.46, -1.39, 1.87], "In101": [-0.21, 1.85, -0.03], "O116": [2.59, -0.29, 0.85], "O106": [1.26, -2.41, 0.42], "Ga104": [2.45, -1.4, -0.69], "O113": [-1.78, 1.76, 1.49], "In87": [-0.37, -1.43, -3.25], "O112": [-3.44, -0.58, 1.0], "O173": [0.9, -2.51, 3.17], "In103": [0.21, -4.08, -0.24], "Ga86": [2.66, 1.5, -3.22], "O167": [-0.01, 3.35, 2.8], "Al210": [-1.89, 3.37, 2.47], "O209": [3.02, -1.22, 3.03]}}, "run_times": ["r²SCAN relaxation in our DFT code (262 atoms): 176 s on 16 vCPUs (AMD EPYC).", "r²SCAN single point with a search for lower states in our DFT code, 4 runs (262 to 263 atoms): 114 to 257 s each on 32 vCPUs (AMD EPYC, AMD EPYC 9755, Intel Xeon).", "sketches of the reaction's routes from a model of springs: 5 s on 2 vCPUs (Intel Xeon).", "searches for saddles and their ends with a learned potential, and not DFT (263 atoms): 17 s on one shared H100.", "r²SCAN single point in our DFT code, 2 runs (263 atoms): 74 to 87 s each on 16 vCPUs (AMD EPYC).", "r²SCAN relaxation of a reaction's end in our DFT code, 4 runs (263 atoms): 158 to 390 s each on 16 vCPUs (AMD EPYC, Intel Xeon).", "search of the reaction's routes with the learned potential PET-MAD (263 atoms): 569 s on 16 vCPUs (AMD EPYC).", "r²SCAN elastic band in our DFT code (263 atoms): 586 s on 32 vCPUs (AMD EPYC).", "HSE06 relaxation in our DFT code (262 atoms): 330 s on 32 vCPUs (AMD EPYC).", "HSE06 single point with a search for lower states in our DFT code (262 atoms): 55 s on one H200.", "HSE06 relaxation of a reaction's end in our DFT code, 2 runs (263 atoms): 246 to 492 s each on 32 vCPUs (AMD EPYC, Intel Xeon).", "HSE06 elastic band in our DFT code (263 atoms): 134 s on one H100.", "HSE06 single point with a search for lower states in our DFT code, 3 runs (263 atoms): 54 to 55 s each on one H100.", "HISS single point with a search for lower states in our DFT code, 4 runs (262 to 263 atoms): 70 to 74 s each on one H100.", "r²SCAN displacements of hydrogen in our DFT code, 3 runs (263 atoms): 437 to 475 s each on 16 vCPUs (Intel Xeon 6975P-C)."]}